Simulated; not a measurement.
{"formula": "Ca3N2", "space_group": "R-3c", "property": "point defect", "of": {"defect": "Li on Ca's site"}, "method": {"name": "r²SCAN supercell at one k-point, searched from several starting structures in PBEsol, corrected for its size, and set against HSE06's band edges", "program": "VASP 6.6.1, with our DFT code for the band edges and the permittivity, and pydefect 0.10.1 for the correction", "known_error": "Twenty-four acceptors' levels were 0.26 eV from measured ones on average, and mostly too deep; formation energies were 0.5 eV off for Schottky and Frenkel pairs, nearly all in halides, and a like calculation of neutral oxygen vacancies was 0.8 eV off."}, "notes": ["Charges from +3 to −1 were calculated, in a supercell of 60 atoms whose images lie 10.9 Å apart. There, at one mean-value k-point, away from Γ, VASP relaxed 16 defect structures with PBEsol, and then, with r²SCAN, the best at each charge that the defect held. A relaxation stops, often at its first step in the second functional, once it is predicted to gain under 4 meV more in the first or 8 meV in the second, and that gain is counted. One that runs out of steps may have up to 50 meV left. The size correction (after Kumagai and Oba) uses a static permittivity of 13 to 20 by axis.", "N₂ is taken as no richer than at 1000 K and 1 bar, and all else is at 0 K.", "The remaining notes are on the crystal's structure and ground state.", "A real form can lie above another if it is made at high pressure or temperature. DFT can also misrank two forms, as r²SCAN puts rutile above anatase, and hcp Co above bcc.", "The gap in r²SCAN is typically 20 to 30% too narrow, by our tests."], "caution": "Some of these results are doubtful; see the notes after them.", "structure": {"cell": {"a": 6.162, "c": 16.507}, "sites": [["Ca", "18e", 0.2991, 0, 0.25], ["N", "12c", 0, 0, 0.1461]], "relaxed_in": "r²SCAN", "starting_structure": "a calculated one from the Materials Project"}, "values": {"host_band_gap_eV": 1.72, "stable_charges": null, "transition_levels": [{"charges": "+2/+1", "above_valence_band_eV": null, "below_conduction_band_eV": null}, {"charges": "+1/-1", "above_valence_band_eV": null, "below_conduction_band_eV": null}], "formation_energy_with_fermi_level_at_valence_band_top_eV": {"+2": 0.63, "+1": null, "-1": 2.57}, "formation_energy_with_fermi_level_in_mid_gap_eV": null, "growth_for_these_energies": {"favours_the_defect": "most", "chemical_potentials_from_elements_at_0_K_eV": {"Li": -0.43, "Ca": -0.87}, "in_equilibrium_with": ["N₂ gas at 1000 K and 1 bar", "solid LiCaN from the Materials Project"]}, "unpaired_electrons": {"+2": 1, "+1": 0, "-1": 0}}, "ground_state": {"method": "r²SCAN", "program": "our DFT code", "energy_above_hull_meV_per_atom": 17, "magnetic_order": "none"}, "notes_on_the_results": {"notes": ["Aligned by the mean electrostatic potential, HSE06's valence-band top lies 0.50 eV below r²SCAN's, and its conduction-band bottom 0.01 eV above r²SCAN's, whose gap is 1.21 eV with the supercell's settings. Unless it is said below, a deep level stays put while those edges move, so its depth changes by that edge's shift.", "At a charge of −1, it has 4 N at 2.35 to 2.72 Å, where Ca had 4 N at 2.40 to 2.52 Å. At a charge of +2, with one unpaired electron and 82% of the atoms' spin on two N, it has 4 N at 2.02 to 2.34 Å, where Ca had 4 N at 2.40 to 2.52 Å, and lies 0.6 Å off the site, and 2 N atoms have moved 1.3 to 1.4 Å towards the defect's site, and two N have formed a bond of 1.35 Å.", "The following capture's numbers are only for information, and aren't settled, since one of its two states is never stable. At a charge of 0 the defect can capture an electron from the conduction-band bottom, which frees 1.18 eV. The atoms then move, by 1.3 amu^½ Å in mass-weighted distance, and give 0.31 eV to phonons, so the emission peaks at 0.87 eV. Of that relaxation, 0.17 eV is the correction for the cell's size, mostly for the ions' polarisation beyond it. The motion and its forces are only those within the cell. By the forces that set off that motion, the phonons' mean energy is 49 meV, and so the Huang–Rhys factor is 6.2. That makes the band 0.29 eV wide at half its height in the cold, and 0.34 eV at 300 K. The two states' parabolas cross 0.62 eV up, which is the classical barrier to capture without light. Any error in HSE06's gap passes into these energies. This capture is at the level (0/−1), 0.53 eV above the valence-band top and 1.18 eV below the conduction-band bottom. That isn't among the levels above, since the state at a charge of 0 misses being stable by 0.11 eV where it comes nearest. In that state the hole traps itself. 44% of its orbital is on one N, with 14% on another N nearby. The first N's 5 bonds to Ca, of 2.34 to 2.48 Å, change by between −0.03 and +0.06 Å. Farther out, one Li at 2.70 Å moves most, by 0.20 Å outwards.", "These further numbers aren't settled. A state at a charge of +3 isn't counted, since this method can't put a further, loosely held hole on the same footing as the trapped first one. If it is counted, then by r²SCAN's own states, at +3, +2, +1, 0 and −1, without the trapped one, (+3/+2) lies 0.53 eV above the valence-band top.", "The closed shell at a charge of +1 came out unstable beside a stable open one, from whose structure it wasn't started. So a lower form or spin of it may have been missed, and its energy and levels aren't settled. That charge may be the lowest in mid-gap, so the energy there isn't settled.", "These numbers aren't settled, and are only for information. The charges that came out stable are +2 and −1. With the Fermi level at the valence-band top, the formation energy came out at 1.52 eV at a charge of +1. Counted from the valence-band top, the runs put the level (+2/−1) at 0.65 eV. In mid-gap the formation energy came out at 1.71 eV.", "With the Fermi level at the valence-band top, the formation energy is 2.04 eV at a charge of 0. By these runs that charge is never stable.", "Its structure at a charge of +1 isn't described here, and may differ by bonds that are broken or made. Only the nearest neighbours are listed, so longer bonds may be left out.", "The remaining notes are on the crystal's structure and ground state.", "The crystal lies 17 meV per atom above another structure of this formula, one from the Materials Project in space group Ia-3."]}, "run_times": {"this_property": ["Our DFT code, r²SCAN single point (10 atoms, 4×4×4 k-mesh): 5 s on 4 vCPUs (Intel Xeon 6975P-C).", "Our DFT code, HSE06 single point with band energies (10 atoms, 108 k-points, bands at 1 k-point): 48 s on 16 vCPUs (Intel Xeon).", "Our DFT code, r²SCAN single point with band energies (10 atoms, 100 k-points, bands at 4 k-points): 6 s on 4 vCPUs (Intel Xeon).", "Our DFT code, r²SCAN DFPT Γ-point phonons, permittivity and Born charges with their ground state (10 atoms, 5×5×5 k-mesh, further k-points of its own for the field's response): 27 s on 16 vCPUs (AMD EPYC).", "pydefect, finite-size charge corrections, 23 runs: 2 to 3 s each on 4 vCPUs, summing to 54 s.", "Its runs, timed or not, include those on the perfect crystal, and any on an element, but not those behind its hull of competing phases."]}}